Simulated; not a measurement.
{"formula": "Ba4ZrAs4", "space_group": "P4_2/nmc", "property": "electric field gradients and quadrupole couplings", "method": {"name": "r²SCAN+rVV10", "program": "dft", "known_error": "In our tests on 74 crystals, 83 quadrupole couplings of various elements lay typically 10% from the measured ones, and within 25% four times in five, though small ones can be far off."}, "notes": ["The gradients are for atoms at rest. Vzz is the tensor's principal value of largest size. A coupling is the size of eQVzz/h, for the isotope's tabulated quadrupole moment Q (Stone, IAEA, INDC(NDS)-0833, 2021).", "The remaining notes are on the crystal's structure and ground state.", "The gap in r²SCAN+rVV10 is typically 20 to 30% too narrow, by our tests."], "caution": "Some of these results are doubtful; see the notes after them.", "structure": {"origin_choice": 2, "cell": {"a": 9.421, "c": 7.131}, "sites": [["Ba", "8g", 0.25, 0.0254, 0.5838], ["Zr", "2a", 0.75, 0.25, 0.75], ["As", "8g", 0.25, 0.5224, 0.044]], "relaxed_in": "r²SCAN+rVV10", "starting_structure": "a calculated one from the Alexandria database"}, "values": {"sites": {"Ba": {"Vzz_1e21_V_per_m2": -3.82, "asymmetry": 0.91, "isotope": "137Ba", "quadrupole_coupling_size_MHz": 21.8, "highest_NQR_line_MHz": 12.3}, "Zr": {"Vzz_1e21_V_per_m2": 1.39, "asymmetry": 0.0, "isotope": "91Zr", "quadrupole_coupling_size_MHz": 5.92, "highest_NQR_line_MHz": 1.78}, "As": {"Vzz_1e21_V_per_m2": -5.29, "asymmetry": 0.83, "Vzz_axis": "towards a neighbouring Zr", "isotope": "75As", "quadrupole_coupling_size_MHz": 39.8, "highest_NQR_line_MHz": 22.1}}}, "ground_state": {"method": "r²SCAN+rVV10", "program": "dft", "energy_above_hull_meV_per_atom": 3, "magnetic_order": "none"}, "notes_on_the_results": {"notes": ["By Löwdin's projections, As's p orbital along the axis of Vzz holds 1.33 electrons, and the two across it 1.35 each on average. These counts move charge from anions to cations, so they compare only between sites with like neighbours, and to about 0.03 electron. In our tests an imbalance of under 0.2 electron followed the gradient poorly.", "Where the asymmetry is near 1, Vzz's sign and axis say little."]}, "run_times": {"this_property": ["r²SCAN+rVV10 single point with electric field gradients (18 atoms, 72 k-points): 35 s on 4 vCPUs (AMD EPYC).", "r²SCAN+rVV10 single point (18 atoms, 72 k-points): 53 s on 4 vCPUs (AMD EPYC).", "Together these used 5.9 vCPU-minutes."]}}